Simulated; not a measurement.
{"what": "Modifying a surface, as before an etch: added HCl, on a rearranged form of α-cristobalite SiO₂(101) with NH₂", "coverage": "1 HCl molecule in the cell, which is 0.6 per nm², or 1/4 for each (1×1) cell of the unreconstructed face", "series": "The coverage changes, through 1, 2, 4, 6 and 8 in the cell.", "method": "Plane-wave PAW DFT in our DFT code, with a smooth cutoff centred on 570 eV, a Γ-centred 2×2 mesh, a dipole correction, and Gaussian smearing of 0.02 eV, extrapolated to zero. Slabs and gases were relaxed in r²SCAN+rVV10. RPBE, rev-vdW-DF2 and HSE06 are single points on the r²SCAN+rVV10 structures and lattice, and of those only rev-vdW-DF2 has dispersion. The cell keeps the untreated lattice, so a modified layer can be strained. Energies have no zero-point, thermal or spin–orbit terms, and none is a barrier. Each slab's energy had a search for lower electronic states, spin-polarised ones included (a lighter one in HSE06). Each gas is the lowest of a few shapes, in each functional's own lowest spin, which needn't be the measured ground state.", "starting_surface": "H₂₄N₈O₅₆Si₃₂, over 163.2 Å². The slab was cut from the bulk crystal, with two sheets of tetrahedra. Its lowest layers are held at the bulk's places, and their cut bonds are capped with H. Its top was annealed with the learned potential PET-MAD-S 1.6, and r²SCAN+rVV10 then chose among several forms. Its top sheet keeps the crystal's tilts. In r²SCAN+rVV10 another pattern of tilts is lower, by 9 meV for each NH₂. All that, and any count in its name, describes the surface as it was first made. A further search with nothing added, on learned potentials and then in DFT, found a rearranged form, which is the start here. Its energy against the first, in eV a cell, is -0.12 in r²SCAN+rVV10, +0.04 in RPBE and -0.10 in rev-vdW-DF2. Back bonds broken: none. New ones: none. A real surface needn't have this form.", "search": "Basin hopping with short anneals, on the learned potentials PET-MAD-XS and PET-MAD-S (1.6), which have no spin, tried 4,676 structures, with the added atoms on the surface, in its bonds and beneath it. The lowest from a search that began on the surface as it was first made was a start and a candidate too. The lowest structures at a neighbouring coverage (after a further search) and with other added elements were also tried here, first on a learned potential. The surface's own atoms could move, but none was added or lost. A structure didn't count if a molecule had come off (but for a hydride that hydrogen bonds hold), if two like added atoms had bonded, if one lay among the held atoms, or if it stood over 6 Å above the starting top. DFT calculated 21 of them and relaxed 20, with PET-MAD-S choosing the optimiser's steps. The lowest in this cell needn't be the real surface's form, nor one that it can reach.", "known_errors": "This surface's values haven't been checked against measurements. On elemental metals, r²SCAN+rVV10 overbound 14 measured adatoms by a mean 12% of their bonds (0.41 eV), and RPBE erred by 5%. Against nine measured enthalpies of reactions among main-group gases, the bare electronic energies were off by a mean 2% (0.16 eV) in r²SCAN+rVV10, 8% in RPBE, 5% in rev-vdW-DF2 and 2% in HSE06. Against four of tungsten's fluorides, which also lack spin–orbit coupling, r²SCAN+rVV10 overbound by a mean 7% (0.9 eV). Removal energies haven't been checked against measurements, and aren't etch rates. They can jump by several eV between coverages, with how well the hole heals. Of about 1,600 whose remaining atoms another calculation also reached, a fifth were over 10% lower with the rest in its lowest known form. RPBE's removal energies can be far below the others'. In one test each on Si, TiN and HfO₂, relaxing the slabs in RPBE at its own volume raised them by 1, 5 and 19% (up to 0.65 eV), which closed under a fifth of that difference. A second search, twice as hard and from another seed, ended over 0.05 eV a cell above or below the first in 3 of 78 plain overlayers, and in 33 of 76 rebuilt layers. Those 33 differed by a median 3% of the mean reaction energy (0.04 eV), and four by over 10%. On the same structures and one k-point, VASP differed from our DFT code by a mean 0.7% in both 173 reaction energies (0.01 eV) and 100 removal energies (0.03 eV).", "lowest_structure_in_r²SCAN+rVV10": "The added atoms lie on the surface, and break none of its back bonds. Still whole: 0 of the 1 HCl. Formed, and still on the surface: 1 NH₃ (1 bonded to an atom of the surface).", "reaction_energies_eV (negative is downhill)": [{"reaction": "HCl(g) → HCl(surface, split or whole)", "mean_from_the_starting_surface": {"r²SCAN+rVV10": -0.7, "RPBE": -0.36, "rev-vdW-DF2": -0.63, "HSE06": -0.54}, "methods_on_its_sign": "they agree"}], "taking_off_an_atom": {"about": "The energy to take one atom of the surface into the gas, alone or with ligands from within 5 Å. PET-MAD-S ranked up to 12 unlike atoms that have enough within that reach, mostly with only their own and the nearest others, and DFT relaxed what the easiest of those left behind. That had no further search, so each value is an upper bound on its reaction's energy in this cell. A lone atom was taken from a modified site. Bonds and moves are net changes, since a like atom can drop into the hole. Only these products were tried.", "from_this_surface": [{"leaves_as": "H₂O(g)", "its_unpaired_electrons_in_r²SCAN+rVV10": 0, "energy_eV": {"r²SCAN+rVV10": 4.48, "RPBE": 3.88, "rev-vdW-DF2": 4.18, "HSE06": 4.31}, "methods_on_the_sign": "they agree", "bonds_cut": {"N–H": 2, "Si–O": 2}, "net_bonds_gained_by_the_rest": {"Si–N": 1}, "its_ligands": "It had none of its 2 ligands, and took 2 from other atoms.", "atoms_tried": 12, "largest_move_of_the_rest_Å": 2.86}]}, "the_modified_layer": {"about": "All in r²SCAN+rVV10, as means over each group. For the surface's own atoms, two numbers are the values before and after the modification. Bonds are judged by distance. A back bond joins two of the starting surface's atoms, other than H and terminal groups, and counts as broken once it's 25% longer or another atom has gone into it. ICOHP (more negative for a stronger covalent bond, and not a bond energy) and the bond order ICOBI come from our DFT code's own, still provisional projection, and compare only between bonds of the same elements. Bader's charges are left out where their basins are in doubt. Löwdin's depend on the projection, and show only trends.", "added_atoms": [{"atoms": "1 Cl, held by hydrogen bonds alone", "Bader_charge_e": -0.77, "Löwdin_charge_e": -0.62}, {"atoms": "1 H, bonded to 1 N", "height_over_those_Å": 0.49, "Bader_charge_e": 0.43, "Löwdin_charge_e": 0.37, "H–N": {"length_Å": 1.017, "ICOHP_eV": -8.55, "ICOBI": 0.85}}], "lowest_and_highest_added_atom_over_the_starting_top_Å": [-0.35, 0.87], "mean_distance_to_the_nearest_like_added_atom_Å": {"H": 12.86, "Cl": 12.86}, "the_surface's_atoms": [{"atoms": "1 N, bonded to 1 H of the added atoms", "rise_Å": 0.04, "Bader_charge_e": [-1.61, -1.46], "change_of_Löwdin_charge_e": 0.21}], "broken_back_bonds_in_the_cell": 0, "held_by_hydrogen_bonds_alone": {"Cl⁻": 1}}, "levels_eV": {"about": "The edges are the highest filled and lowest empty levels on the mesh, from the vacuum over the top face. The whole slab's are often states of its untreated back, so the upper half's take only levels with a third or more of their weight above about the starting slab's middle, and can jump by 1 eV or more as a level crosses that share. They are a thin slab's, which may be surface states, and aren't the bulk's ionisation energy or electron affinity.", "edges": {"r²SCAN+rVV10": {"before": {"whole_slab": [-5.96, -0.47], "upper_half": [-5.96, -0.47]}, "after": {"whole_slab": [-6.06, -1.2], "upper_half": [-6.06, -1.2]}}, "HSE06": {"before": {"whole_slab": [-6.72, -0.58], "upper_half": [-6.72, -0.58]}, "after": {"whole_slab": [-6.68, -1.21], "upper_half": [-6.68, -1.21]}}}, "rise_of_the_vacuum_level_over_the_held_atoms'_potential": {"r²SCAN+rVV10": 1.0, "RPBE": 1.0, "rev-vdW-DF2": 0.99, "HSE06": 1.02}}, "other_structures": {"others_that_r²SCAN+rVV10_relaxed_to_within_0.01_to_0.2_eV_a_cell": 6, "some_with_other_sites_or_bonds (which needn't be the next lowest)": [{"r²SCAN+rVV10_energy_above_this_one_eV_a_cell": 0.01, "added_atoms": "1 Cl bonded to 1 Si; 1 H bonded to 1 N. Broken bonds of the surface's own: 0."}, {"r²SCAN+rVV10_energy_above_this_one_eV_a_cell": 0.64, "added_atoms": "1 Cl bonded to 1 Si; 1 H bonded to 1 O. Broken bonds of the surface's own: 1."}]}, "structure": {"about": "Relaxed in r²SCAN+rVV10, in Cartesian Å, and without its 56 deepest atoms.", "cell": [[12.857, 0.0, 0.0], [-2.052, 12.692, 0.0], [0.0, 0.0, 29.0]], "added": ["Cl 6.86 9.74 12.01", "H 9.61 8.33 10.78"], "others": ["H -0.33 5.52 11.15", "H 3.25 2.36 11.14", "H 4.36 12.25 11.05", "H 7.98 8.80 10.96", "H 5.38 10.99 10.78", "H 12.12 1.46 10.74", "H 0.96 10.95 10.74", "H 8.29 4.77 10.71", "H 4.87 7.09 10.63", "H 5.58 8.56 10.42", "N 4.69 11.60 10.34", "H 3.34 0.91 10.30", "H -0.43 4.08 10.30", "N 8.72 8.29 10.29", "N -0.61 5.09 10.28", "N 3.09 1.90 10.25", "H 8.48 7.29 10.20", "H 9.82 4.98 10.10", "H 0.78 1.71 10.09", "H 2.47 11.12 10.08", "N -0.23 1.81 9.94", "N 5.23 7.73 9.94", "N 1.48 11.28 9.94", "N 8.82 5.11 9.92", "O 0.90 6.92 8.86", "O 8.40 0.59 8.86", "O 4.65 3.73 8.85", "Si 5.06 12.30 8.84", "O 10.09 10.09 8.83", "Si -0.34 5.88 8.80", "Si 3.38 2.71 8.79", "Si 8.83 9.10 8.70", "O 7.47 9.89 8.42", "Si 4.52 7.73 8.41", "O 11.20 6.77 8.41", "Si 12.01 1.46 8.39", "O 2.10 3.62 8.39", "Si 0.84 10.96 8.39", "O 5.82 0.49 8.39", "Si 8.24 4.65 8.37", "O -0.66 11.59 8.33", "O 3.03 8.39 8.33", "O 10.51 2.07 8.32", "O 6.74 5.23 8.27", "O 8.14 3.08 8.02", "O 9.82 12.59 7.99", "O 0.67 9.41 7.97", "O 4.34 6.19 7.92", "Si 9.00 1.72 7.87", "Si 1.53 8.05 7.87", "Si 10.70 11.25 7.86", "Si 5.23 4.85 7.84", "O 5.31 11.15 7.72", "O -0.14 4.77 7.65", "O 3.58 1.59 7.64", "O 9.02 7.94 7.61", "O 5.46 8.54 7.37", "Si 6.27 9.93 7.32", "O 1.83 11.68 7.32", "O 0.14 2.17 7.31", "Si 0.91 3.59 7.29", "Si 4.64 0.42 7.29", "O 9.24 5.34 7.29", "Si 10.06 6.74 7.28"]}, "run_times": ["r²SCAN+rVV10 relaxation of the starting surface in our DFT code, with other functionals' single points, 2 runs (120 atoms): 847 to 1,599 s each on 16 vCPUs (AMD EPYC 9755, Intel Xeon).", "r²SCAN+rVV10 relaxations of a gas in our DFT code, with other functionals' single points, 2 runs (2 to 3 atoms): 291 to 800 s each on 8 vCPUs (AMD EPYC).", "relaxations with the treatment undone, on the learned potential PET-MAD-S (1.6): 92 s on 16 vCPUs (AMD EPYC 9755).", "HSE06 single points in our DFT code, from r²SCAN+rVV10's states, 2 runs (120 to 122 atoms): 45 to 59 s each on one H100.", "basin hopping on the learned potentials PET-MAD-XS and PET-MAD-S (1.6), 4 runs (122 atoms): 1,212 to 1,737 s each on 16 vCPUs (AMD EPYC, Intel Xeon).", "r²SCAN+rVV10 relaxations of a coverage's candidates in our DFT code, with other functionals' single points, 3 runs (122 atoms): 614 to 4,174 s each on 16 vCPUs (Intel Xeon, Intel Xeon 6975P-C).", "relaxations with a learned potential, and not DFT, 2 runs (122 atoms): 2 s each on one shared H100.", "r²SCAN+rVV10 relaxations of the surfaces that products leave behind, in our DFT code, with other functionals' single points (119 atoms): 1,012 s on 16 vCPUs (Intel Xeon)."]}